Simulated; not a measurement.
{"title": "Further dissociation, on bare TiN(100): first WF₆ dissociates at its bond to F; and in this step the fragment gives F to the face", "sort": "further dissociation", "process": "Steps of this sort occur in chemical vapour and atomic layer deposition. These molecules and this surface are one of many combinations that were calculated for comparison, and need not be a working process.", "equation": "WF₅* → WF₄* + F*", "notation": "A star marks what is bound to the surface.", "surface": "bare TiN(100), carrying the product of WF₆ → WF₅* + F*. Its W atom is bonded to one N of the face's own", "molecules": ["WF₆, tungsten hexafluoride"], "series": [{"series": "on several surfaces: first WF₆ dissociates at its bond to F; and in this step the fragment gives F to the face", "what_changes": "the surface", "here": "bare TiN(100)"}, {"series": "on bare TiN(100): WF₆ loses one F after another, the first as it arrives from the gas", "what_changes": "the number of ligands already lost", "here": 1}], "method": {"slab": "The slab was cut from the bulk crystal, with 4 atomic layers. The lowest 2 are held at the bulk's places. The cell has r²SCAN+rVV10's own lattice constants. For this record DFT relaxed all but the 52 held atoms of the slab's 111 (Ti₅₂WN₅₂F₆), in a periodic cell of 10.77 by 10.77 Å at 90° (1.16 nm²) that is 22.5 Å high.", "dft": "Plane-wave PAW DFT in our DFT code, with a cutoff of 570 eV (around which the plane waves fade out), a 3×3 mesh of k-points centred on Γ, Gaussian smearing of 0.2 eV and a dipole correction. Structures were converged on r²SCAN+rVV10's own forces, to 0.03 eV/Å unless a doubt says otherwise, by our optimiser, in which a learned potential only chooses the next point. Each energy is then a single point with a search for lower electronic states, magnetic ones included. The values in rev-vdW-DF2 and RPBE are such single points on r²SCAN+rVV10's structures, and not those methods' own minima or saddles. RPBE has no dispersion term, so can put a state that dispersion binds, as it does a large adsorbed molecule, far too high.", "search": "Paths were searched with the potential PET-MAD (PET-MAD-S 1.6, learned from r²SCAN without spin), with D3(BJ) added. From 12 choices of reacting atoms it relaxed 224 poses with the bonds half made, tried to climb from 33 of them to saddles, and drove the bonds from 20 other starts, and found 39 paths, repeats included. A second learned potential made 160 further searches for saddles. 7 of the lowest paths were then tried in DFT. The record gives one that runs downhill from the gas if there is one, and otherwise the lowest, preferring those without side reactions. Each saddle has a negative curvature in DFT, and was followed down on both sides. A lower path, or another reaction altogether, may exist.", "zero_point_terms": "They are harmonic, from the vibrations of 12 atoms at and around the reacting bonds, with all the others held. Each is for r²SCAN+rVV10's own states, and needn't suit a method whose value is between others."}, "known_errors": ["This sort of step hasn't been checked against measurements. Where 17 of our saddles' energies from the gas were set against experiments, mostly for small molecules on silicon and metals, r²SCAN+rVV10 was off by 0.38 eV on average (70% of their mean size), and too low in 16. On the same structures the error was 0.30 eV (55%) in rev-vdW-DF2, 0.28 eV (51%) in RPBE.", "In 97 random steps of this kind, searched with one potential, a second search with twice the tries found a path more than 0.1 eV lower, or one with no barrier, in 16, where barriers averaged 0.9 eV. Three slower ones hadn't ended, and neither search can find a mechanism that wasn't among its routes.", "On our structures, mostly of non-metals, VASP's single points repeated 133 of r²SCAN+rVV10's barriers to 0.008 eV on average (1% of their mean size), and 159 reaction energies to 0.012 eV (1%). A finer k-mesh moved such values by under 0.01 eV on average (under 1%), and by 0.17 eV at most.", "Reactions weren't tested so.", "Energies are electronic ones, extrapolated to no smearing, with no zero-point, thermal or entropy terms and no spin–orbit coupling. They hold for this slab and coverage, and the slab's size wasn't varied for this case."], "doubts": ["Some of these results are doubtful; see the notes after them."], "reacting_bonds": {"site_and_mechanism": "towards a Ti atom bonded to one F and five N", "bonds_to_break": ["W105–F106"], "pairs_that_the_search_drew_together": ["F106–Ti88"]}, "outcome": "One saddle was found on the path.", "values": [{"quantity": "barrier", "definition": "The energy of the saddle less that of the surface before the step.", "eV": {"r²SCAN+rVV10": 1.33, "rev-vdW-DF2": 1.28, "RPBE": 1.29}, "agreement": "The slab's 2 methods with dispersion span 0.05 eV, or 4% of r²SCAN+rVV10's value.", "zero_point_term_to_add_eV": {"r²SCAN+rVV10": -0.02}}, {"quantity": "reverse barrier", "definition": "The energy of the saddle less that of the path's end.", "eV": {"r²SCAN+rVV10": 0.8, "rev-vdW-DF2": 0.82, "RPBE": 0.88}, "agreement": "The slab's 2 methods with dispersion span 0.02 eV, or 2% of r²SCAN+rVV10's value.", "zero_point_term_to_add_eV": {"r²SCAN+rVV10": -0.01}}, {"quantity": "reaction energy", "definition": "The energy of the path's end less that of the surface before the step. It's negative where the step releases energy. The product is the minimum in which this path ends, and may not be the lowest.", "eV": {"r²SCAN+rVV10": 0.53, "rev-vdW-DF2": 0.46, "RPBE": 0.41}, "agreement": "The slab's 2 methods with dispersion agree on the sign, and span 0.07 eV, or 13% of r²SCAN+rVV10's value. RPBE, without dispersion, has the same sign as r²SCAN+rVV10.", "zero_point_term_to_add_eV": {"r²SCAN+rVV10": -0.01}}, {"quantity": "reaction energy to the lowest product found", "definition": "The same equation's energy, to the lowest product of a separate search over sites and conformers, which a learned potential proposed and DFT relaxed. No path to that product was calculated. This case's series take this value. Its route or site, before it relaxed: towards a Ti atom bonded to one F and five N. In it Ti90 is bonded to N98, F108, N77, N103, N99 and N100; W105 is bonded to N100, F106, F111, F108 and F109; F110 is bonded to Ti85. It's the lower of the two in r²SCAN+rVV10, but in RPBE the product of the plain reaction energy lies lower.", "eV": {"r²SCAN+rVV10": 0.38, "rev-vdW-DF2": 0.37, "RPBE": 0.48}, "agreement": "The slab's 2 methods with dispersion agree on the sign, and span 0.01 eV, or 3% of r²SCAN+rVV10's value. RPBE, without dispersion, has the same sign as r²SCAN+rVV10."}], "rate_constants": {"about": "log₁₀ of rates in s⁻¹ over one saddle at one site, by harmonic transition-state theory. Each takes its method's energies, and r²SCAN+rVV10's quantum vibrations of the atoms that the zero-point terms cover, with those under 50 cm⁻¹ raised to that. The spread is that of the methods with dispersion. It isn't the whole error, since tunnelling, other paths, anharmonic motion and the other atoms' entropy are left out. None is given where a barrier is too low for the theory, or from a molecule that the method binds by under 3kT. They haven't been checked against measurements, and aren't rates of growth or etching.", "tables": [{"of": "From the surface before the step over the saddle.", "rates": [{"celsius": 100, "log10_per_second": {"r²SCAN+rVV10": -5.0, "rev-vdW-DF2": -4.4, "RPBE": -4.5}, "spread_in_decades": 0.6}, {"celsius": 200, "log10_per_second": {"r²SCAN+rVV10": -1.3, "rev-vdW-DF2": -0.7, "RPBE": -0.8}, "spread_in_decades": 0.6}, {"celsius": 300, "log10_per_second": {"r²SCAN+rVV10": 1.2, "rev-vdW-DF2": 1.6, "RPBE": 1.6}, "spread_in_decades": 0.4}, {"celsius": 400, "log10_per_second": {"r²SCAN+rVV10": 2.9, "rev-vdW-DF2": 3.3, "RPBE": 3.2}, "spread_in_decades": 0.4}]}, {"of": "Backwards from the path's end over the saddle.", "rates": [{"celsius": 100, "log10_per_second": {"r²SCAN+rVV10": 1.6, "rev-vdW-DF2": 1.4, "RPBE": 0.6}, "spread_in_decades": 0.2}, {"celsius": 200, "log10_per_second": {"r²SCAN+rVV10": 3.9, "rev-vdW-DF2": 3.8, "RPBE": 3.1}, "spread_in_decades": 0.1}, {"celsius": 300, "log10_per_second": {"r²SCAN+rVV10": 5.4, "rev-vdW-DF2": 5.3, "RPBE": 4.7}, "spread_in_decades": 0.1}, {"celsius": 400, "log10_per_second": {"r²SCAN+rVV10": 6.4, "rev-vdW-DF2": 6.3, "RPBE": 5.9}, "spread_in_decades": 0.1}]}]}, "notes": ["rev-vdW-DF2's values are less sure, since the program warned of the surface before the step, the saddle and the path's end (density in vacuum).", "RPBE's values are less sure, since the program warned of the surface before the step, the saddle and the path's end (density in vacuum)."], "states": {"about": "All of these are r²SCAN+rVV10's, unless a key names another method. An atom's number is its place in the cell, and a bonded neighbour is any atom within about 1.3 times the sum of the covalent radii, which at a saddle can be a mere contact. Energies count from the surface before the step, with any arriving gas far away. An imaginary wavenumber is from DFT's curvature along a direction that the optimiser's model gave, so its size is a lower limit. Atoms' moments are Hirshfeld's. A d band's centre is taken from 10 eV below the Fermi level to 5 eV above. The dipole is the whole cell's, and is positive where its positive end is on top.", "in_order": [{"state": "the surface before the step", "is": "a minimum", "energy_eV": 0.0, "lengths_Å": {"W105–F106": 1.88, "F106–Ti88": 4.47}, "bonded_neighbours_Å": {"Ti88": "N97 2.06, N75 2.11, N101 2.13, N96 2.14, N100 2.19, F111 2.07", "W105": "F106 1.88, F108 2.02, F109 2.03, F110 2.03, F111 2.03, N100 2.01", "F106": "W105 1.88"}, "bader_charges_e": {"Ti88": 1.91, "W105": 2.5, "F106": -0.64}, "moments_muB": {"cell": 0.98, "Ti88": -0.04, "W105": 1.11, "F106": 0.03}, "work_function_eV": 4.84, "d_band_centres_from_the_fermi_level_eV": {"Ti88": 0.65, "W105": -0.53}, "dipole_e_Å": -1.49}, {"state": "the path's start", "is": "a minimum", "energy_eV": 0.0, "lengths_Å": {"W105–F106": 2.03, "F106–Ti88": 2.07}, "other_bonds_since_the_reactants": "Ti88–F111 parted"}, {"state": "the saddle", "is": "a saddle", "energy_eV": 1.33, "lengths_Å": {"W105–F106": 2.97, "F106–Ti88": 2.0}, "imaginary_wavenumber_per_cm": 142, "bonded_neighbours_Å": {"Ti88": "F106 2.00, N96 2.14, N97 2.15, N100 2.19, N101 2.20, N75 2.29", "W105": "F111 1.86, F110 2.01, F109 2.03, F108 2.06, N100 2.06", "F106": "Ti88 2.00, Ti84 2.43"}, "bader_charges_e": {"Ti88": 1.84, "W105": 2.05, "F106": -0.75}, "moments_muB": {"cell": 0.76, "Ti88": -0.06, "W105": 0.79, "F106": 0.01}, "work_function_eV": 4.71, "dipole_e_Å": -1.4, "other_bonds_since_the_reactants": "Ti84–F106 formed, and Ti88–F111 parted"}, {"state": "the path's end", "is": "a minimum", "energy_eV": 0.53, "lengths_Å": {"W105–F106": 4.48, "F106–Ti88": 3.6}, "bonded_neighbours_Å": {"Ti88": "N97 2.06, N75 2.09, N101 2.14, N96 2.14, N100 2.19", "W105": "F111 1.86, F110 2.01, F109 2.01, F108 2.08, N100 2.02", "F106": "Ti84 1.79"}, "bader_charges_e": {"Ti88": 1.76, "W105": 1.99, "F106": -0.66}, "moments_muB": {"cell": 0.71, "Ti88": -0.04, "W105": 0.78, "F106": 0.0}, "work_function_eV": 4.7, "dipole_e_Å": -1.4, "other_bonds_since_the_reactants": "Ti84–F106 formed, and Ti88–F111 parted"}]}, "structures": {"about": "Positions in Å of the reacting groups and the atoms that hold them, with the vacuum along +z. The slab is periodic in its plane, so two bonded atoms may be printed a cell apart. The minima and saddles are r²SCAN+rVV10's.", "the path's start": "N75 4.97 7.46 10.25; Ti84 2.47 9.12 12.23; Ti88 4.96 7.53 12.37; N96 2.88 7.06 12.34; N97 4.55 9.55 12.36; N100 5.38 5.38 12.39; N101 7.06 7.89 12.34; W105 5.38 5.40 14.40; F106 4.99 7.39 14.43; F108 5.76 3.41 14.42; F109 7.37 5.79 14.43; F110 3.39 4.99 14.43; F111 5.38 5.40 16.27", "the saddle": "N75 4.97 7.45 10.29; Ti84 2.52 9.10 12.32; Ti88 4.89 7.51 12.58; N96 2.84 7.00 12.23; N97 4.59 9.61 12.24; N100 5.38 5.38 12.36; N101 7.04 7.91 12.36; W105 5.27 5.63 14.39; F106 3.87 8.23 14.14; F108 5.74 3.63 14.30; F109 7.28 5.84 14.44; F110 3.33 5.07 14.46; F111 5.14 6.52 16.02", "the path's end": "N75 4.97 7.45 10.27; Ti84 2.47 9.11 12.56; Ti88 4.96 7.51 12.36; N96 2.87 7.06 12.31; N97 4.56 9.54 12.36; N100 5.39 5.36 12.34; N101 7.06 7.91 12.33; W105 5.33 5.71 14.33; F106 2.44 9.13 14.36; F108 5.72 3.66 14.29; F109 7.33 5.92 14.44; F110 3.40 5.15 14.43; F111 5.11 6.98 15.67"}, "notes_on_the_results": {"doubts": ["The program warned of the electronic state or energy of the surface before the step (density in vacuum).", "The program warned of the electronic state or energy of the path's start (density in vacuum).", "The program warned of the electronic state or energy of the saddle (density in vacuum).", "The program warned of the electronic state or energy of the path's end (density in vacuum)."]}, "run_times": ["search for the lowest product with the learned potential PET-MAD and D3(BJ), 2 runs (111 atoms): 388 to 418 s each on 16 vCPUs (AMD EPYC).", "first guesses at the step's saddles with the learned potential PET-MAD and D3(BJ), 2 runs (111 atoms): 644 to 660 s each on 16 vCPUs (AMD EPYC).", "relaxations with a learned potential, and not DFT, 2 runs (111 atoms): 28 to 45 s each on one shared H100.", "checks of the proposed structures with the learned potential PET-MAD and D3(BJ), 3 runs (111 atoms): 24 to 287 s each on 8 vCPUs (AMD EPYC).", "r²SCAN+rVV10 relaxation in our DFT code, with the learned potential PET-MAD choosing the steps, 5 runs (104 to 111 atoms): 185 to 1,147 s each on 16 vCPUs (AMD EPYC, Intel Xeon).", "r²SCAN+rVV10 single point in our DFT code, with a search for lower electronic states, 5 runs (104 to 111 atoms): 921 to 2,590 s each on 16 vCPUs (AMD EPYC, Intel Xeon).", "r²SCAN+rVV10 relaxation of a molecule in our DFT code, with the learned potential PET-MAD choosing the steps (7 atoms): 19 s on 8 vCPUs (AMD EPYC).", "r²SCAN+rVV10 single point of a molecule in our DFT code, with a search for lower electronic states (7 atoms): 31 s on 8 vCPUs (AMD EPYC).", "r²SCAN+rVV10 relaxation in our DFT code, with the learned potential PET-MAD choosing the steps, 9 runs (111 atoms): 397 to 2,405 s each on 32 vCPUs (AMD EPYC, Intel Xeon).", "r²SCAN+rVV10 single point in our DFT code, with a search for lower electronic states, 12 runs (111 atoms): 228 to 2,136 s each on 32 vCPUs (AMD EPYC, AMD EPYC 9755, Intel Xeon).", "search for the step's paths with the learned potential PET-MAD and D3(BJ) (111 atoms): 4,014 s on 16 vCPUs (AMD EPYC).", "searches for saddles and their ends with a learned potential, and not DFT, 3 runs (111 atoms): 23 to 242 s each on one shared H100.", "turning groups about their bonds, with no energies: 2 s on 4 vCPUs (AMD EPYC).", "r²SCAN+rVV10 search for saddles and their ends in our DFT code, with the learned potential PET-MAD choosing the steps (111 atoms): 22,374 s on 32 vCPUs (Intel Xeon).", "rev-vdW-DF2 single point in our DFT code, with a search for lower electronic states, 2 runs (111 atoms): 184 to 220 s each on 32 vCPUs (AMD EPYC).", "RPBE single point in our DFT code, with a search for lower electronic states, 2 runs (111 atoms): 153 to 398 s each on 32 vCPUs (AMD EPYC).", "rev-vdW-DF2 single points on 2 structures in our DFT code, with a search for lower electronic states (111 atoms): 479 s on 32 vCPUs (AMD EPYC).", "RPBE single points on 2 structures in our DFT code, with a search for lower electronic states (111 atoms): 406 s on 32 vCPUs (AMD EPYC).", "r²SCAN+rVV10 force constants by finite differences in our DFT code, 3 runs (111 atoms): 2,842 to 4,759 s each on 32 vCPUs (AMD EPYC, Intel Xeon)."]}